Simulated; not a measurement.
{"material": "amorphous W₅₀B₄₀Si₁₀", "nominal_atomic_percent": {"B": 40.0, "Si": 10.0, "W": 50.0}, "how_its_cells_were_made": "The learned potential PET-MAD-S 1.6 cooled 6 melts of about 100 atoms (starting temperature 4400 to 4500 K) at 120 K/ps, with its pressure corrected to DFT's, to 45% of their starting temperature, and then to 300 K in a few ps. VASP, in r²SCAN at one k-point, without spin, then relaxed each glass's atoms and volume at 0 K. So fast a quench leaves more disorder than a real glass has, and the composition may really crystallise or unmix.", "cells": 6, "density": {"method": "The volume that VASP's r²SCAN gave after the learned potential's quench.", "known_error": "Against 31 measured amorphous metals it was 3% high on average, and its root-mean-square error in a change was 9%.", "g_per_cm3": 13.9}, "resistivity": {"method": "Calculated by the Kubo–Greenwood formula, in r²SCAN without spin, by our plane-wave PAW DFT code, at 500 eV on a shifted 3×3×3 mesh. The formula's delta function is broadened to a half-width of 0.1 eV at 1/e of its height. The cells' conductivities are averaged over the axes and then over the cells. The structure is VASP's relaxed one, with no thermal motion, so the temperature enters only by the Fermi function. Spin–orbit coupling, localisation beyond the cell, and a real sample's impurities, voids and surfaces are left out.", "known_error": "It narrowly missed our bar on 93 measured amorphous metals with under 40% of Mn, Fe and Co. It was about 10% low on average, and the root-mean-square error of the logarithm was 26% (32% among films), against 53% for one constant. By a split made afterwards, the 71 that are based on transition metals give 21% against 28%, with 83% of clearly different pairs in the right order, where our bar is 85%. All ten that measure over 300 µΩ cm came out at 0.4 to 0.7 of that. Only one of the 93 held nitrogen, and none was a boride or phosphide of an early transition metal.", "numerical_tests": "In tests on other cells, a 4×4×4 mesh moved seven resistivities by −2 to +7%. In PBEsol, 200 atoms moved three glasses' by about 1%, and raised a better conductor's by 19%. Our own sum on VASP's matrix elements agreed within 3% in three cells, in r²SCAN and PBEsol.", "cautions": ["Some of these results are doubtful; see the notes after them."], "at_300_k_microohm_cm": 183.0, "its_standard_error_over_the_cells": 7.0, "by_cell_microohm_cm": {"1": 208.0, "2": 172.0, "3": 173.0, "4": 196.0, "5": 164.0, "6": 191.0}, "at_other_broadenings_microohm_cm": {"0.05 eV": 200.0, "0.2 eV": 179.0, "0.4 eV": 168.0}, "notes_on_the_results": {"cautions": ["In cells 1, 4 and 6, the program found no broadening at which the conductivity is level at 300 K.", "Among the checked alloys that were calculated at 100 to 200 µΩ cm, one constant did as well as this method (22%), so a small difference from another such alloy may not be real."]}}, "thermal_conductivity": {"method": "The electrons' part is from the same Kubo–Greenwood sums, in r²SCAN without spin, by our plane-wave PAW DFT code. The vibrations' part is by the harmonic theory of Allen and Feldman, in r²SCAN without spin, by our plane-wave PAW DFT code. That relaxed the atoms of cells 1 and 2 again, and found the force constants by perturbation theory, at 500 eV and Γ with the levels smeared by 0.2 eV. They were interpolated to 4×4×4 wavevectors, and the theory's delta function was given a standard deviation of 0.7 meV. The structure is frozen at every temperature. Anharmonicity and the long free paths of sound waves are left out.", "known_error": "It failed our check on 17 totals from laboratories, with a root-mean-square error of the logarithm of 44%, against 42% for a guess from one resistivity for all. Without one paper's three Fe–Sn films, whose values are indirect, those are 27 and 39%. By a split made afterwards, the seven non-magnetic ones, all bulk glasses of Zr or Pd, give 9 and 15%, but are too few to judge by. The electrons' part has the resistivity's error. In five non-magnetic glasses the vibrations' part was 0.4 to 0.8 of what the measured total leaves after the Wiedemann–Franz law. Only room temperature was compared.", "total_at_300_k_w_per_m_k": 4.5, "electrons_part_at_300_k_w_per_m_k": 4.01, "their_lorenz_number_v2_per_k2": 2.44e-08, "vibrations_part_at_300_k_w_per_m_k": 0.49, "total_by_temperature_w_per_m_k": {"100 K": 1.71, "150 K": 2.43, "200 K": 3.12, "250 K": 3.81, "300 K": 4.5, "400 K": 5.88, "500 K": 7.27, "600 K": 8.69}}, "thermopower": {"method": "The same Kubo–Greenwood sums, in r²SCAN without spin, by our plane-wave PAW DFT code.", "known_error": "It isn't converged in the mesh or the broadening, and halving or doubling that flipped its sign in about a third of 270 alloys. In three papers' nine glasses, eight of them based on Ca or Ga, its sign was right, and its root-mean-square error was 4 µV/K, against 6 for guessing zero. It didn't follow their changes with composition.", "at_300_k_microvolt_per_k": -0.5, "its_standard_error_over_the_cells": 2.0, "at_other_broadenings_microvolt_per_k": {"0.05 eV": 2.6, "0.2 eV": -0.6}}, "density_of_states": {"method": "Our sums over the same levels, in r²SCAN without spin, by our plane-wave PAW DFT code, each broadened by exp(−x²/s²) with s = 0.15 eV, and counting both spins.", "known_error": "It wasn't checked against measurements. A measured Sommerfeld coefficient is larger than the bare one, by the electrons' coupling to vibrations and spins.", "at_the_fermi_level_per_ev_and_atom": 0.37, "bare_sommerfeld_coefficient_mj_per_k2_and_mole_of_atoms": 0.87, "by_depth_below_the_fermi_level_per_ev_and_atom": {"0.5 eV": 0.4, "1 eV": 0.42, "1.5 eV": 0.48, "2 eV": 0.51, "2.5 eV": 0.59, "3 eV": 0.64, "3.5 eV": 0.67, "4 eV": 0.66, "4.5 eV": 0.62, "5 eV": 0.55, "5.5 eV": 0.46, "6 eV": 0.38, "6.5 eV": 0.33, "7 eV": 0.27, "7.5 eV": 0.23, "8 eV": 0.22}}, "thermodynamics": {"method": "Our harmonic sums over the modes of cells 1 and 2, in r²SCAN without spin, by our plane-wave PAW DFT code, at constant volume and with no part for electrons or spins.", "known_error": "They weren't checked against measurements. They leave out anharmonicity, expansion, the glass transition and the configurational entropy.", "heat_capacity_j_per_g_k": {"100 K": 0.102, "150 K": 0.138, "200 K": 0.164, "250 K": 0.184, "300 K": 0.198, "400 K": 0.217, "500 K": 0.228, "600 K": 0.234}, "vibrational_entropy_at_300_k_j_per_k_and_mole_of_atoms": 23.5, "zero_point_energy_mev_per_atom": 61.0}, "run_times": ["r²SCAN ground state and Kubo–Greenwood sums in our DFT code, 6 runs (100 atoms): 88 to 115 s each on 16 vCPUs (AMD EPYC).", "r²SCAN relaxation, perturbation theory and Allen–Feldman sums in our DFT code, 2 runs (100 atoms): 392 to 416 s each on 16 vCPUs (AMD EPYC)."]}